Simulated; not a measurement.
{"formula": "MnInAlS4", "space_group": "Imma", "property": "electric field gradients and quadrupole couplings", "method": {"name": "r²SCAN", "program": "dft", "known_error": "In our tests on 74 crystals, none a known magnet or with a U, 83 quadrupole couplings lay typically 10% from the measured ones, but small ones can be far off, and in four salts with nearly degenerate d orbitals Fe's Mössbauer splittings were mostly 1.6 to 3 times too large."}, "notes": ["The gradients are for atoms at rest. Vzz is the tensor's principal value of largest size. A coupling is the size of eQVzz/h, for the isotope's tabulated quadrupole moment Q (Stone, IAEA, INDC(NDS)-0833, 2021). A site's number counts its element's sites in the structure's order.", "Spin–orbit coupling is left out, which can move the gradients at and beside In. In our tests it moved some heavy elements' by next to nothing, and Bi's in Bi₂Se₃ by over half.", "The gradients are those of the magnetic state, whose order, uneven filling of the orbitals or slight distortion can give a site a gradient or an asymmetry that the structure's symmetry forbids. Where it makes a site's atoms differ, the largest is given. An NQR line leaves out the hyperfine field of that order, which would split it.", "The remaining notes are on the crystal's structure and ground state.", "r²SCAN can choose the wrong magnetic order, or give one to a crystal that really has none."], "caution": "Some of these results are doubtful; see the notes after them.", "structure": {"cell": {"a": 7.319, "b": 7.459, "c": 10.426}, "sites": [["Mn", "4c", 0.25, 0.25, 0.25], ["In", "4a", 0, 0, 0], ["Al", "4e", 0, 0.25, 0.6336], ["S", "8h", 0, 0.0079, 0.2498], ["S", "8i", 0.2487, 0.25, 0.4962]], "relaxed_in": "r²SCAN", "starting_structure": "a calculated one from the Alexandria database"}, "values": {"sites": {"Mn": {"Vzz_1e21_V_per_m2": 1.88, "asymmetry": 0.11, "isotope": "55Mn", "quadrupole_coupling_size_MHz": 15.0, "highest_NQR_line_MHz": 4.49}, "In": {"Vzz_1e21_V_per_m2": -2.03, "asymmetry": 0.87, "isotope": "115In", "quadrupole_coupling_size_MHz": 37.8, "highest_NQR_line_MHz": 5.9}, "Al": {"Vzz_1e21_V_per_m2": -0.77, "asymmetry": 0.84, "Vzz_axis": "along b", "isotope": "27Al", "quadrupole_coupling_size_MHz": 2.73, "highest_NQR_line_MHz": 0.741}, "S1": {"Vzz_1e21_V_per_m2": 7.79, "asymmetry": 0.69, "isotope": "33S", "quadrupole_coupling_size_MHz": 13.1, "highest_NQR_line_MHz": 7.04}, "S2": {"Vzz_1e21_V_per_m2": 6.66, "asymmetry": 0.74, "isotope": "33S", "quadrupole_coupling_size_MHz": 11.2, "highest_NQR_line_MHz": 6.07}}}, "ground_state": {"method": "r²SCAN", "program": "dft", "energy_above_hull_meV_per_atom": 51, "magnetic_order": "antiferromagnetic"}, "notes_on_the_results": {"notes": ["By Löwdin's projections, Al's p orbital along the axis of Vzz holds 0.52 electrons, and the two across it 0.51 each on average. These counts move charge from anions to cations, so they compare only between sites with like neighbours, and to about 0.03 electron. In our tests an imbalance of under 0.2 electron followed the gradient poorly.", "Where the asymmetry is near 1, Vzz's sign and axis say little.", "The remaining notes are on the crystal's structure and ground state.", "Without a U, the gap in r²SCAN of a compound with moments on an open d shell can be several times too narrow."]}, "run_times": {"this_property": ["r²SCAN single point with electric field gradients (28 atoms, 72 k-points, spin-polarised): 17 s on 16 vCPUs (AMD EPYC).", "r²SCAN single point (28 atoms, 72 k-points, spin-polarised): 34 s on 16 vCPUs (AMD EPYC).", "Together these used 14 vCPU-minutes."]}}